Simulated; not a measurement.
{"formula": "SrCaSn2Br8", "space_group": "P2/m", "property": "effective masses", "method": {"name": "r²SCAN+rVV10 without spin–orbit coupling or phonons, as the bare bands' conductivity masses, averaged over each edge's carriers at 300 K", "program": "The DFT code and BoltzTraP2 26.3.1", "known_error": "In our tests against HSE06 with spin–orbit coupling, r²SCAN's mean masses were 8% off for the electrons of 12 semiconductors and 13% off for the holes of nine, which were mostly too light."}, "notes": ["A carrier's mass is the harmonic mean over directions.", "The distance to the next band is the least at one k-point, among the states within 0.1 eV of the edge.", "Spin–orbit coupling on its heavy atoms can change the masses markedly.", "Coordinates of k are in the reciprocal axes of the conventional cell.", "The remaining notes are on the crystal's structure and ground state.", "The gap of a halide in r²SCAN+rVV10 is typically 25 to 35% too narrow, by our tests."], "structure": {"cell": {"a": 6.672, "b": 8.855, "c": 7.015, "beta": 90.31}, "sites": [["Sr", "1a", 0, 0, 0], ["Ca", "1b", 0, 0.5, 0], ["Sn", "2l", 0.5, 0.2553, 0.5], ["Br", "2m", 0.2522, 0, 0.6421], ["Br", "2n", 0.2423, 0.5, 0.656], ["Br", "4o", 0.2497, 0.2611, 0.1482]], "relaxed_in": "r²SCAN+rVV10", "starting_structure": "a calculated one from the Alexandria database"}, "values": {"electron_mass_mₑ": 0.66, "electron_masses_by_direction_mₑ": {"along b": 0.29, "at 7° from c": 0.97, "at 7° from the normal to the bc plane": 9.7}, "electron_density_of_states_mass_mₑ": 1.6, "effective_density_of_conduction_states_at_300_K_per_cm3": 5.1e+19, "conduction_bottom_at": "zone-boundary point k = (0.5, 0, 0)", "distance_to_the_next_conduction_band_eV": 0.44, "hole_mass_mₑ": 1.4, "hole_masses_by_direction_mₑ": {"at 16° from the normal to the ab plane": 0.66, "at 16° from a": 2.2, "along b": 5.1}, "hole_density_of_states_mass_mₑ": 2.4, "effective_density_of_valence_states_at_300_K_per_cm3": 9.4e+19, "valence_top_at": "zone-boundary point k = (0.5, 0, 0)", "distance_to_the_next_valence_band_eV": 0.02}, "ground_state": {"method": "r²SCAN+rVV10", "program": "dft", "energy_above_hull_meV_per_atom": 51, "magnetic_order": "none"}, "run_times": {"this_property": ["r²SCAN+rVV10 single point with band energies, 6 runs (12 atoms, 24 k-points): from 9 s (bands at 40 k-points) to 28 s (bands at 320 k-points) on 16 vCPUs (Intel Xeon), summing to 2.1 min.", "r²SCAN+rVV10 single point with band energies (12 atoms, 24 k-points, bands at 2 k-points): 14 s on 4 vCPUs (Intel Xeon).", "BoltzTraP2, band interpolation and Boltzmann transport (12 atoms, 3 bands, 787 irreducible k-points): 21 s on 4 vCPUs (AMD EPYC).", "Together these used 36 vCPU-minutes."]}}